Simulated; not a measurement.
{"formula": "SrO2", "space_group": "Pnma", "property": "infrared spectrum", "method": {"name": "r²SCAN, from the harmonic vibrations at Γ and the Born charges", "program": "dft", "known_error": "In our tests of r²SCAN on 200 measured infrared and Raman lines of 41 crystals, half of the frequencies were within 1.6% and nine in ten within 7%, soft ones worst, but no intensity was compared with a measurement."}, "notes": ["By symmetry, the optical modes are 6Ag + 3B1g + 6B2g + 3B3g, seen in Raman spectra alone; 5B1u + 2B2u + 5B3u, seen in infrared spectra alone; and 3Au, seen in neither.", "The lines are at their harmonic, transverse frequencies. Stability away from Γ wasn't calculated. Only some are described one by one, mostly the strongest. Intensities are areas, averaged over directions and for a mole of the formula as it's written. A relative one has the largest as 100, and is null where symmetry forbids the line. Brackets give the direction of the field that is absorbed. Only the main shares of the kinetic energy are given. A line with no motion named may still stretch bonds.", "The remaining notes are on the crystal's structure and ground state.", "The crystal's structure is within 0.1 Å of space group Immm.", "The gap in r²SCAN is typically 20 to 30% too narrow, by our tests."], "caution": "Some of these results are doubtful; see the notes after them.", "structure": {"cell": {"a": 8.463, "b": 4.895, "c": 4.402}, "sites": [["Sr", "4c", 0.125, 0.25, 0.2432], ["O", "4c", 0.3708, 0.25, 0.5745], ["O", "4c", 0.3794, 0.25, 0.9141]], "relaxed_in": "r²SCAN", "starting_structure": "a calculated one from the Materials Project"}, "values": {"infrared_active_lines": 12, "strongest_line_cm-1": 258, "its_intensity_km_per_mol": 308, "total_intensity_km_per_mol": 765, "highest_polar_longitudinal_frequency_cm-1": 884, "lines": [{"frequency_cm-1": 22, "symmetry": "Ag", "relative_intensity": null, "raman_active": true, "kinetic_energy": "Sr 56%, O 44%"}, {"frequency_cm-1": 166, "symmetry": "B1u (∥ c)", "relative_intensity": 9, "raman_active": false, "kinetic_energy": "Sr 80%, O 20%"}, {"frequency_cm-1": 191, "symmetry": "B1u (∥ c)", "relative_intensity": 62, "raman_active": false, "kinetic_energy": "O 64%, Sr 36%", "motion": "shifts O₂ groups"}, {"frequency_cm-1": 200, "symmetry": "B3u (∥ a)", "relative_intensity": 8, "raman_active": false, "kinetic_energy": "O 93%"}, {"frequency_cm-1": 235, "symmetry": "B3u (∥ a)", "relative_intensity": 69, "raman_active": false, "kinetic_energy": "O 75%, Sr 25%", "motion": "shifts O₂ groups"}, {"frequency_cm-1": 258, "symmetry": "B2u (∥ b)", "relative_intensity": 100, "raman_active": false, "kinetic_energy": "O 73%, Sr 27%", "motion": "shifts O₂ groups"}, {"frequency_cm-1": 884, "symmetry": "B3u (∥ a)", "relative_intensity": 0, "raman_active": false, "kinetic_energy": "O 100%", "motion": "stretches O–O"}], "all_absorbing_lines_cm-1": [28, 145, 166, 171, 191, 200, 235, 258, 312, 326, 880, 884], "their_relative_intensities": [0, 0, 9, 0, 62, 8, 69, 100, 0, 0, 0, 0]}, "ground_state": {"method": "r²SCAN", "program": "dft", "energy_above_hull_meV_per_atom": 23, "magnetic_order": "none"}, "notes_on_the_results": {"notes": ["The Born charges, as means over directions and each element's atoms, are 2.47 for Sr and −1.23 for O.", "The lowest vibration at Γ, at 22 cm⁻¹, is too near zero to tell whether the crystal would distort.", "The remaining notes are on the crystal's structure and ground state.", "The crystal's relaxation moved far from the starting structure.", "The crystal lies 23 meV per atom above another structure of this formula, one from OQMD in space group C2/c.", "Another structure of this formula, a measured one (COD 1010114) in space group I4/mmm, lies 13 meV per atom below the crystal."]}, "run_times": {"this_property": ["r²SCAN DFPT Γ-point phonons, permittivity and Born charges with their ground state (12 atoms, 72 k-points, 96-point k-mesh for the field's response in a reduced basis): 2.0 min on 16 vCPUs (AMD EPYC)."]}}